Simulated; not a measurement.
{"formula": "Gd4Al4O11", "space_group": "Pm", "property": "refractive index and optical absorption", "method": {"name": "r²SCAN by independent particles, moved to HSE06's gap, without excitons, local fields, phonons or spin–orbit coupling", "program": "dft", "known_error": "We have no test on magnets, and in our tests on 54 other crystals with direct gaps over 1.2 eV, it missed the refractive index measured below the gap by 3% on average."}, "notes": ["In a magnet one shift for all transitions is crude, and those within an ion's own shell, which colour many such crystals, are missing. r²SCAN misplaces the f levels of Gd, so the transitions from or to them are unreliable.", "The onsets share the error of HSE06's gap. In our tests on 150 semiconductors to which it gave 1 to 4 eV, HSE06 missed the measured gap by 0.3 eV on average, and was up to about 1 eV too narrow in ionic ones.", "Coordinates of k are in the reciprocal axes of the conventional cell.", "The remaining notes are on the crystal's structure and ground state.", "The gap in r²SCAN is typically 20 to 30% too narrow, by our tests.", "r²SCAN can choose the wrong magnetic order, or give one to a crystal that really has none."], "structure": {"cell": {"a": 5.243, "b": 7.415, "c": 5.298, "beta": 90.17}, "sites": [["Gd", "1a", 0, 0, 0], ["Gd", "1a", 0.4848, 0, 0.5013], ["Gd", "1b", 0.4994, 0.5, 0.5746], ["Gd", "1b", 0.9855, 0.5, 0.0781], ["Al", "2c", 0.4931, 0.2511, 0.0383], ["Al", "2c", 0.9919, 0.2515, 0.5392], ["O", "1a", 0.5633, 0, 0.0547], ["O", "1a", 0.9211, 0, 0.5516], ["O", "1b", 0.422, 0.5, 0.0233], ["O", "2c", 0.2094, 0.2144, 0.2553], ["O", "2c", 0.2766, 0.2126, 0.7536], ["O", "2c", 0.7098, 0.2891, 0.3228], ["O", "2c", 0.7767, 0.2862, 0.823]], "relaxed_in": "r²SCAN", "starting_structure": "a calculated one from the Open Quantum Materials Database"}, "values": {"refractive_index_at_long_wavelengths": 2.15, "electronic_permittivity": 4.62, "refractive_index_at_589_nm": 2.27, "refractive_index_at_589_nm_by_polarisation": {"along b": 2.17, "at 37° from a": 2.29, "at 38° from c": 2.35}, "birefringence_at_long_wavelengths": 0.108, "birefringence_at_589_nm": 0.172, "abbe_number": null, "onset_of_direct_absorption_at_1_per_μm_eV": 2.54, "onset_above_band_gap_eV": 0.13, "onset_of_direct_absorption_at_10_per_μm_eV": 2.99, "direct_absorption_at_589_nm_per_μm": 0, "efficiency_of_an_ideal_solar_cell_0.5_μm_thick_by_direct_absorption_percent": 11.1}, "ground_state": {"method": "r²SCAN", "program": "dft", "energy_above_hull_meV_per_atom": 75, "magnetic_order": "ferrimagnetic"}, "notes_on_the_results": {"notes": ["Every transition is moved up by 1.21 eV, which makes the least direct gap 2.50 eV, as in HSE06. The band gap in HSE06 is 2.41 eV, and without a phonon or the flip of a spin nothing is absorbed between the two.", "The transition across r²SCAN's least direct gap, at the zone-boundary point k = (0.5, 0.5, −0.5), is weak: its Kane energy 2|p|²/m is 0.40 eV, as a mean over polarisations. That is summed over the 4 transitions within about 0.03 eV of the lowest. The first transition at that point whose mean Kane energy is 1 eV or more lies 0.94 eV higher.", "The polarisations' onsets lie close together: their spread, from where one reaches 1 per μm to where all do, is 0.03 eV.", "Up to 10 eV, the mean ε₂, smoothed, has peaks of 2.2 at 3.6 eV, 2.0 at 4.7 eV and 1.8 at 6.7 eV.", "The mean index rises by 0.2128 from 656 to 486 nm, for an Abbe number of 6.0, which doesn't count, since the crystal absorbs at or near those wavelengths.", "Sunlight (AM1.5G) offers 7.4 mA/cm² above the band gap of 2.41 eV, of which a film 500 nm thick on a mirror, with no reflection at its front, absorbs 5.8 by direct transitions. With only the radiative loss of a perfect absorber with that gap, a film's efficiency would be 11.1%.", "The remaining notes are on the crystal's structure and ground state.", "Its opposed Gd moments are equal, as in an antiferromagnet, and it counts as ferrimagnetic only because no symmetry relates their sites."]}, "run_times": {"this_property": ["HSE06 single point with band energies (19 atoms, 32 k-points, bands at 2 k-points, spin-polarised): 91 s on 16 vCPUs (Intel Xeon).", "r²SCAN single point with independent-particle optics, 2 runs (19 atoms, 192 k-points, spin-polarised): 81 s (1 k-point for the optics, 72 empty bands) and 13 min (97 empty bands) on 16 vCPUs (AMD EPYC).", "Together these used 4.1 vCPU-hours."]}}